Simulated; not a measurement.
{"material": "amorphous SiO₂/largely crystalline HfO₂ with an oxide layer of 75% Ce and 25% Lu", "family": "dipole layers between amorphous silica and largely crystalline hafnia", "design": {"dopant": "Lu", "codopant": "Ce", "share": 75}, "added_cations_1e14_per_cm2": {"Ce": 5.44, "Lu": 1.81}, "method": "Learned potentials made this structure. NEP89 quenched the two films, and PET-MAD relaxed them, and then, with every mass set to 25 u, melted the middle of the stack at 5000 K, held it at 3200 K for 4.5 ps, cooled it to 1400 K in 9 ps and then to 100 K, and relaxed it. r²SCAN at 500 eV (PAW, Γ point, dipole correction) then relaxed it for up to 12 steps, towards 0.12 eV/Å. Atoms tagged 0 stayed where the potentials put them, and those tagged 2 moved as one body. The undoped stacks' and crystalline oxides' values were calculated beforehand in the DFT code, with the same PAW files. A threshold shift is the vacuum step of a blank, which is the same stack with a layer of HfO₂, less this stack's.", "check_against_measurements": "This method missed its check: for six elements, differences between mean shifts were 0.32 V off, where 0.25 was allowed and predicting no change gives 0.44. That supports a large change's direction, and not its size. The other quantities are unchecked. No measured shift was compared for Ce. No measured shift was compared for Lu.", "limits": "There is no silicon channel, gate metal or fixed charge, and the layer was put at the interface by hand. The potentials have no explicit long-range electrostatics. PET-MAD's energies favour large dipoles more than r²SCAN's do, so it probably exaggerates differences between layers. The slab's free faces can set its gap. The melt's height is fixed by an assumed volume for each oxide, which the added thickness mostly repeats.", "note": "This is one small glass. Its step scatters from glass to glass by 0.6 to 1.2 V, depending on the layer, so only the mean of many is a prediction. A state's shares are as the DFT code divides it among the atoms, and another division would give other shares.", "zero_of_the_shifts": "The blank only adds HfO₂ to HfO₂, which should shift nothing, yet its vacuum step lies 0.26 ± 0.05 V from that of the stack with no layer, for an unknown cause. So the zero of these shifts is unsure by about that much, and those from the blank were mostly more negative than the measured ones.", "threshold_shift_of_all_cells_V": {"mean": -0.427, "standard_error": 0.062, "cells": 127, "mean_from_the_stack_with_no_layer": -0.159}, "r2SCAN": {"vacuum_step_hafnia_less_silica_eV": -0.687, "slab_gap_eV": 1.356, "highest_filled_state_shares": {"O": 0.86, "Si": 0.0, "Hf": 0.03, "Ce": 0.05, "Lu": 0.05}, "lowest_empty_state_shares": {"O": 0.04, "Si": 0.0, "Hf": 0.0, "Ce": 0.95, "Lu": 0.0}, "threshold_shift_V": -0.109, "largest_force_left_eV_per_angstrom": 1.096, "dopants": {"Ce": {"effective_coordination_number": 5.17, "oxygen_bond_angstrom": 2.25, "share_of_its_oxygens_on_Si": 0.33, "share_of_its_oxygens_on_Hf": 0.59}, "Lu": {"effective_coordination_number": 4.95, "oxygen_bond_angstrom": 2.189, "share_of_its_oxygens_on_Si": 0.5, "share_of_its_oxygens_on_Hf": 0.5}}, "Si_O_Si_bridges": 42, "oxygens_on_one_Si": 12, "O_O_bonds": 0}, "structure_from_the_learned_potentials": {"cell_angstrom": [10.5, 10.5, 29.0], "elements": "O Si O O Si O O O Si O O O Si Si O O Si O O Si Si Si O O O O O O O Si Si O O Si O Si Si O Si O O O O O O O Si O O Si O Si O Si O Si O O O Si O O O Si O O Si Si O O O O O O Hf O O Hf O Hf O Hf O O Hf O O O O O O Hf O O Hf Hf O O Hf O Hf O O O O O O Hf Hf Hf O Hf O Hf Hf O Hf O O O O Hf O O O Hf Hf O O Hf O O O Hf O O Hf O O O Hf O O O O O O O Ce Ce O O Lu Ce O O Ce O Ce O O O O O Ce O Lu", "tags": "11101001111001111000000001101101110011010000100011111010011010010000101122212222121121212211212111112211211111222112112211221221122212111222122111111111111111111111111", "positions_angstrom": [[1.252, 4.002, 12.363], [9.164, 9.139, 12.258], [5.855, 6.012, 9.184], [5.727, 4.44, 7.327], [1.565, 8.354, 11.562], [9.86, 3.636, 5.927], [4.069, 10.345, 7.666], [7.283, 7.705, 10.208], [1.367, 2.676, 13.309], [7.007, 3.907, 9.752], [5.61, 7.388, 12.333], [3.89, 1.062, 5.323], [5.192, 7.603, 6.111], [5.976, 0.938, 11.09], [9.278, 3.631, 11.241], [3.13, 5.924, 9.278], [1.528, 6.246, 9.347], [2.062, 2.992, 5.676], [9.553, 6.292, 6.085], [6.739, 4.906, 8.484], [4.602, 10.347, 6.12], [10.162, 10.208, 6.553], [0.714, 2.523, 7.863], [4.682, 3.587, 5.239], [3.867, 2.398, 7.582], [4.889, 3.08, 17.65], [4.764, 8.33, 17.779], [0.279, 1.008, 5.756], [8.883, 2.223, 9.096], [8.392, 8.571, 9.405], [3.622, 2.554, 5.962], [1.304, 7.644, 10.131], [0.224, 8.584, 12.47], [5.93, 8.234, 10.982], [6.201, 0.14, 6.288], [4.479, 6.776, 8.955], [9.122, 4.752, 16.509], [0.566, 1.332, 10.29], [4.22, 1.172, 8.608], [3.066, 1.229, 9.753], [7.399, 4.626, 5.351], [4.439, 8.884, 5.413], [8.222, 4.952, 7.798], [5.248, 6.187, 5.316], [5.567, 1.263, 9.511], [1.017, 6.368, 7.792], [5.783, 4.693, 5.734], [9.318, 7.638, 8.421], [7.97, 5.611, 15.774], [10.497, 4.672, 11.578], [2.198, 9.783, 11.197], [2.001, 0.851, 10.895], [7.145, 8.805, 16.112], [8.778, 4.847, 6.251], [6.177, 9.825, 11.209], [7.301, 9.563, 6.791], [8.658, 9.953, 6.012], [9.903, 5.779, 12.597], [8.107, 0.882, 15.636], [10.303, 7.266, 7.176], [7.421, 1.782, 11.298], [10.142, 0.188, 8.107], [4.367, 7.405, 7.482], [8.132, 2.916, 10.344], [7.586, 9.566, 8.393], [0.325, 8.695, 6.523], [10.347, 1.604, 8.874], [0.586, 2.57, 6.248], [0.634, 5.156, 10.15], [6.732, 8.081, 6.388], [9.165, 9.341, 10.603], [4.634, 8.02, 10.0], [8.806, 9.5, 21.747], [5.307, 6.777, 21.946], [1.808, 8.251, 23.332], [7.034, 8.231, 19.216], [3.549, 1.855, 23.755], [0.054, 0.414, 22.225], [5.3, 4.247, 21.749], [0.054, 5.663, 22.232], [3.736, 9.768, 14.622], [5.309, 8.25, 23.336], [1.908, 5.553, 18.123], [10.395, 3.018, 19.481], [7.055, 0.413, 22.233], [3.544, 8.225, 20.039], [7.053, 1.852, 23.761], [7.008, 5.319, 20.127], [0.057, 9.546, 23.699], [1.805, 6.776, 21.944], [5.665, 6.739, 15.044], [8.635, 4.173, 19.639], [1.804, 1.527, 21.94], [8.712, 0.267, 17.985], [8.801, 2.999, 23.336], [1.79, 9.378, 19.716], [3.647, 0.233, 20.05], [1.978, 0.206, 18.195], [6.825, 1.845, 17.028], [9.05, 5.451, 18.059], [1.801, 2.998, 23.333], [7.06, 9.546, 23.709], [3.541, 5.469, 20.105], [0.115, 5.483, 20.079], [3.556, 7.107, 23.755], [7.099, 0.055, 20.187], [3.582, 2.981, 19.835], [3.51, 6.914, 18.58], [2.303, 9.802, 16.274], [5.302, 4.182, 19.444], [0.053, 1.852, 23.757], [3.555, 5.663, 22.23], [8.806, 6.777, 21.945], [3.687, 1.517, 18.35], [1.804, 4.097, 19.615], [8.804, 1.53, 21.943], [0.152, 6.843, 18.452], [1.828, 8.132, 17.987], [3.559, 9.549, 23.707], [0.058, 7.104, 23.76], [0.047, 0.185, 20.008], [8.738, 9.404, 19.563], [5.312, 9.497, 21.75], [5.305, 1.526, 21.947], [8.794, 3.18, 16.824], [8.808, 8.25, 23.333], [7.054, 5.662, 22.234], [9.282, 8.233, 17.741], [0.436, 10.464, 16.128], [3.554, 0.413, 22.23], [7.044, 4.295, 23.71], [1.811, 9.498, 21.746], [1.949, 2.884, 17.872], [5.301, 3.001, 23.335], [5.034, 5.645, 18.0], [8.895, 10.467, 13.091], [5.418, 9.493, 19.532], [8.795, 4.249, 21.752], [7.059, 7.103, 23.761], [1.801, 4.248, 21.75], [8.986, 9.565, 16.064], [0.047, 4.295, 23.706], [3.55, 4.298, 23.707], [5.055, 1.387, 12.297], [2.973, 5.639, 15.011], [3.328, 1.095, 16.337], [5.888, 2.144, 15.34], [8.19, 7.95, 12.78], [3.06, 4.107, 16.214], [7.508, 6.035, 13.452], [7.545, 4.096, 13.424], [2.078, 8.015, 15.332], [4.252, 1.329, 14.256], [0.028, 1.511, 17.911], [9.787, 7.978, 15.05], [0.105, 5.127, 15.965], [6.705, 7.154, 17.144], [2.096, 1.527, 12.366], [0.698, 6.739, 14.32], [2.425, 7.418, 12.566], [2.583, 2.856, 14.4], [7.119, 3.04, 18.952], [10.431, 2.367, 13.923], [0.067, 8.149, 19.93], [4.115, 7.678, 14.09], [5.536, 0.548, 18.094], [8.394, 1.919, 13.756]]}, "structure_after_r2SCAN": {"cell_angstrom": [10.5, 10.5, 29.0], "elements": "O Si O O Si O O O Si O O O Si Si O O Si O O Si Si Si O O O O O O O Si Si O O Si O Si Si O Si O O O O O O O Si O O Si O Si O Si O Si O O O Si O O O Si O O Si Si O O O O O O Hf O O Hf O Hf O Hf O O Hf O O O O O O Hf O O Hf Hf O O Hf O Hf O O O O O O Hf Hf Hf O Hf O Hf Hf O Hf O O O O Hf O O O Hf Hf O O Hf O O O Hf O O Hf O O O Hf O O O O O O O Ce Ce O O Lu Ce O O Ce O Ce O O O O O Ce O Lu", "tags": "11101001111001111000000001101101110011010000100011111010011010010000101122212222121121212211212111112211211111222112112211221221122212111222122111111111111111111111111", "positions_angstrom": [[1.29, 4.195, 12.283], [9.222, 9.147, 12.239], [5.842, 5.991, 9.207], [5.727, 4.44, 7.327], [1.623, 8.418, 11.435], [9.86, 3.636, 5.927], [4.069, 10.345, 7.666], [7.317, 7.698, 10.166], [1.493, 2.894, 13.239], [7.028, 3.916, 9.76], [5.635, 7.386, 12.214], [3.89, 1.062, 5.323], [5.192, 7.603, 6.111], [6.04, 0.947, 10.98], [9.373, 3.544, 11.183], [3.134, 5.933, 9.3], [1.543, 6.289, 9.317], [2.062, 2.992, 5.676], [9.553, 6.292, 6.085], [6.739, 4.906, 8.484], [4.602, 10.347, 6.12], [10.162, 10.208, 6.553], [0.714, 2.523, 7.863], [4.682, 3.587, 5.239], [3.867, 2.398, 7.582], [4.986, 3.453, 17.424], [4.822, 8.696, 17.321], [0.279, 1.008, 5.756], [8.879, 2.24, 9.0], [8.42, 8.598, 9.395], [3.622, 2.554, 5.962], [1.342, 7.745, 9.994], [0.269, 8.569, 12.33], [5.963, 8.26, 10.898], [6.201, 0.14, 6.288], [4.479, 6.776, 8.955], [9.11, 5.048, 16.153], [0.562, 1.361, 10.297], [4.22, 1.172, 8.608], [3.09, 1.301, 9.749], [7.399, 4.626, 5.351], [4.439, 8.884, 5.413], [8.222, 4.952, 7.798], [5.248, 6.187, 5.316], [5.626, 1.249, 9.414], [1.017, 6.368, 7.792], [5.783, 4.693, 5.734], [9.318, 7.638, 8.421], [7.903, 5.815, 15.419], [10.476, 4.742, 11.495], [2.215, 9.881, 11.179], [2.027, 0.945, 10.885], [7.214, 9.024, 15.549], [8.778, 4.847, 6.251], [6.21, 9.843, 11.173], [7.301, 9.563, 6.791], [8.658, 9.953, 6.012], [9.79, 5.846, 12.424], [7.867, 1.254, 15.174], [10.303, 7.266, 7.176], [7.535, 1.72, 11.198], [10.142, 0.188, 8.107], [4.367, 7.405, 7.482], [8.174, 2.92, 10.268], [7.586, 9.566, 8.393], [0.325, 8.695, 6.523], [10.347, 1.604, 8.874], [0.586, 2.57, 6.248], [0.591, 5.226, 10.073], [6.732, 8.081, 6.388], [9.133, 9.431, 10.601], [4.659, 8.073, 9.93], [8.845, 9.984, 21.313], [5.346, 7.261, 21.512], [1.847, 8.735, 22.898], [7.051, 8.68, 18.808], [3.588, 2.339, 23.321], [0.093, 0.899, 21.791], [5.339, 4.732, 21.315], [0.093, 6.148, 21.798], [3.694, 9.99, 14.288], [5.348, 8.734, 22.902], [1.93, 6.033, 17.686], [10.48, 3.496, 18.952], [7.094, 0.897, 21.799], [3.576, 8.678, 19.588], [7.092, 2.337, 23.327], [7.057, 5.804, 19.668], [0.096, 10.03, 23.265], [1.844, 7.26, 21.51], [5.606, 6.758, 14.883], [8.688, 4.61, 19.241], [1.842, 2.011, 21.506], [8.752, 0.756, 17.488], [8.84, 3.484, 22.902], [1.788, 9.824, 19.313], [3.648, 0.666, 19.646], [1.922, 0.66, 17.821], [6.817, 2.264, 16.714], [9.082, 5.861, 17.626], [1.84, 3.483, 22.899], [7.099, 10.03, 23.275], [3.592, 5.938, 19.681], [0.129, 5.945, 19.648], [3.595, 7.591, 23.321], [7.138, 0.513, 19.747], [3.593, 3.429, 19.486], [3.522, 7.343, 18.151], [2.284, 10.067, 15.951], [5.349, 4.621, 19.141], [0.092, 2.336, 23.323], [3.594, 6.148, 21.796], [8.845, 7.261, 21.511], [3.664, 1.897, 18.017], [1.856, 4.562, 19.136], [8.843, 2.014, 21.509], [0.146, 7.316, 18.051], [1.836, 8.604, 17.596], [3.598, 10.033, 23.273], [0.097, 7.588, 23.326], [0.042, 0.668, 19.558], [8.776, 9.912, 19.106], [5.351, 9.982, 21.316], [5.344, 2.01, 21.513], [8.758, 3.5, 16.546], [8.847, 8.734, 22.899], [7.093, 6.146, 21.8], [9.248, 8.679, 17.374], [0.443, 10.796, 15.711], [3.593, 0.897, 21.796], [7.083, 4.779, 23.276], [1.85, 9.982, 21.312], [2.159, 3.353, 17.379], [5.34, 3.485, 22.901], [5.006, 5.978, 17.561], [9.1, 10.424, 13.23], [5.459, 9.908, 19.123], [8.834, 4.734, 21.318], [7.098, 7.587, 23.327], [1.84, 4.732, 21.316], [8.996, 9.935, 15.482], [0.086, 4.779, 23.272], [3.589, 4.782, 23.273], [5.123, 1.524, 12.114], [3.014, 5.884, 14.662], [3.428, 1.254, 16.056], [5.622, 2.793, 15.193], [8.185, 8.043, 12.737], [3.786, 4.448, 15.854], [7.42, 6.071, 13.24], [7.526, 4.077, 13.114], [2.191, 8.198, 15.11], [4.271, 1.551, 14.04], [0.1, 1.962, 17.413], [9.976, 8.176, 14.924], [0.052, 5.267, 15.513], [6.771, 7.513, 16.819], [2.171, 1.689, 12.315], [0.764, 6.833, 14.116], [2.498, 7.451, 12.37], [2.755, 3.146, 14.237], [7.148, 3.456, 18.661], [10.572, 2.516, 13.852], [0.088, 8.614, 19.531], [4.133, 7.896, 13.926], [5.555, 0.949, 17.724], [8.564, 2.154, 13.351]]}, "run_times": ["melt and quench of 2 cells with the learned potential PET-MAD, 64 runs (167 atoms): 2,022 to 11,481 s each on 4 vCPUs (AMD EPYC, Intel Xeon).", "r²SCAN relaxation, 128 runs (167 atoms): 419 to 11,751 s each on 16 vCPUs (AMD EPYC, Intel Xeon).", "HSE06 single point, 4 runs (167 atoms): 603 to 1,278 s each on 16 vCPUs (AMD EPYC, Intel Xeon)."]}